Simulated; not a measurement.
{"formula": "SrPdF4", "space_group": "I4/mcm", "property": "point defect", "of": {"defect": "Pd vacancy"}, "method": {"name": "r²SCAN supercell at one k-point, searched from several starting structures in PBEsol, corrected for its size, and set against HSE06's band edges", "program": "VASP 6.6.1, with our DFT code for the band edges and the permittivity, and pydefect 0.10.1 for the correction", "known_error": "This sort of defect wasn't checked systematically, but donors' levels deeper than 0.1 eV were 0.4 eV from measured ones on average, and anion vacancies' 0.6 eV; formation energies were 0.5 eV off for Schottky and Frenkel pairs, nearly all in halides, and a like calculation of neutral oxygen vacancies was 0.8 eV off."}, "notes": ["Charges from +2 to −2 were calculated, in a supercell of 60 atoms whose images lie 10.6 Å apart. There, at one mean-value k-point, away from Γ, VASP relaxed ten defect structures with PBEsol, and then, with r²SCAN, the best at each charge that the defect held. A relaxation stops, often at its first step in the second functional, once it is predicted to gain under 4 meV more in the first or 8 meV in the second, and that gain is counted. One that runs out of steps may have up to 50 meV left. The size correction (after Kumagai and Oba) uses a static permittivity of 5.7 to 6.1 by axis.", "The remaining notes are on the crystal's structure and ground state.", "In our tests on compounds of Rh, Ir, Pd, Pt or Au with oxygen or a halogen, the gap in r²SCAN was typically 30 to 50% narrower than HSE06's, which may itself be too wide."], "caution": "Some of these results are doubtful; see the notes after them.", "values": {"stable_charges": null, "transition_levels": null, "formation_energy_with_fermi_level_at_valence_band_top_eV": null, "formation_energy_with_fermi_level_in_mid_gap_eV": null}, "structure": {"cell": {"a": 5.826, "c": 10.68}, "sites": [["Sr", "4a", 0, 0, 0.25], ["Pd", "4d", 0, 0.5, 0], ["F", "16l", 0.1699, 0.6699, 0.1318]], "relaxed_in": "r²SCAN", "starting_structure": "a calculated one from the Materials Project"}, "ground_state": {"method": "r²SCAN", "program": "our DFT code", "energy_above_hull_meV_per_atom": 0, "magnetic_order": "none"}, "notes_on_the_results": {"notes": ["The band edges are HSE06's, by our DFT code, 3.6 eV apart. Aligned by the mean electrostatic potential, HSE06's valence-band top lies 1.10 eV below r²SCAN's, and its conduction-band bottom 0.87 eV above r²SCAN's, whose gap is 1.63 eV with the supercell's settings. Unless it is said below, a deep level stays put while those edges move, so its depth changes by that edge's shift.", "The defect's levels aren't settled, since at a charge of 0 and −1 a run didn't finish or didn't settle.", "The study goes on without counting those runs of the defect, so none of the numbers below is settled. That leaves no calculated state at a charge of 0 and −1, though one there may be stable. It may lie far lower, so any formation energy below may be far too high, and any charge beyond those that were calculated is a guess. As the Fermi level rises through the gap, the defect's charge goes from 0 to −1, then −2. (0/−1) isn't settled: at a charge of 0, a state that holds its hole may be missing. (−1/−2) isn't settled: at a charge of −1, a state that holds its hole may be missing. It isn't known whether the defect can turn positive.", "At a charge of −2, its 4 nearest F (at first 1.99 Å away) move about 0.25 Å outwards.", "Formation energy, not settled: 1.89 eV with the Fermi level in mid-gap (5.00 eV or less at the valence-band top and −1.71 eV at the conduction-band bottom), under the conditions of growth that favour the defect most, with a chemical potential, counted from the element at 0 K, of −0.70 eV for Pd, in equilibrium with solid SrF₂ from the Materials Project and solid SrPdF₆ (structure by analogy). Under the conditions that favour it least, it costs 0.70 eV more. Where the energy is below zero, the defect would form until it had moved the Fermi level.", "At a charge of +2 and 0 at least one starting structure didn't settle, or rearranged the whole cell, and is left out. At a charge of 0 or above, the vacancy's holes can bond the anions around it in many ways. So further starting structures brought those anions together, or moved one towards the empty site. The most promising new structures, if any, were also relaxed in r²SCAN, and count where it finds them clearly lower. A still lower one isn't ruled out. Not every starting structure settled in the search for a distortion that traps a hole at a charge of −2, so a lower state at a charge of −1 may have been missed.", "These further numbers aren't settled. At a charge of −1 the search for a trapped hole found one that is bound by 2.49 eV, but its level reached the gap's other edge, where this method can't follow it. The distortion that traps the hole costs 0.86 eV, so that its light would peak at 0.25 eV. With a calculated band mass of 7.6 free-electron masses, a hydrogen-like model would bind the hole at a charge of −1 by roughly 12 eV, though it doesn't hold for so tight an orbit."]}, "run_times": {"this_property": ["Our DFT code, r²SCAN single point (12 atoms, 75 k-points): 7 s on 4 vCPUs (AMD EPYC).", "Our DFT code, HSE06 single point with band energies (12 atoms, 75 k-points, bands at 2 k-points): 38 s on 16 vCPUs (AMD EPYC).", "Our DFT code, r²SCAN single point with band energies (12 atoms, 5×5×5 k-mesh, bands at 4 k-points): 9 s on 4 vCPUs (AMD EPYC).", "Our DFT code, r²SCAN DFPT Γ-point phonons, permittivity and Born charges with their ground state (12 atoms, 75 k-points, further k-points of its own for the field's response): 20 s on 16 vCPUs (AMD EPYC).", "pydefect, finite-size charge corrections, 11 runs: 2 to 6 s each on 4 vCPUs, summing to 32 s.", "Its runs, timed or not, include those on the perfect crystal, and any on an element, but not those behind its hull of competing phases."]}}